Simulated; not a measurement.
{"material": "amorphous SiO₂/largely crystalline HfO₂ with an oxide layer of 75% B and 25% In", "family": "dipole layers between amorphous silica and largely crystalline hafnia", "design": {"dopant": "B", "codopant": "In", "share": 25}, "added_cations_1e14_per_cm2": {"B": 5.44, "In": 1.81}, "method": "Learned potentials made this structure. NEP89 quenched the two films, and PET-MAD relaxed them, and then, with every mass set to 25 u, melted the middle of the stack at 5000 K, held it at 3200 K for 4.5 ps, cooled it to 1400 K in 9 ps and then to 100 K, and relaxed it. r²SCAN at 500 eV (PAW, Γ point, dipole correction) then relaxed it for up to 12 steps, towards 0.12 eV/Å. Atoms tagged 0 stayed where the potentials put them, and those tagged 2 moved as one body. The undoped stacks' and crystalline oxides' values were calculated beforehand in the DFT code, with the same PAW files. A threshold shift is the vacuum step of a blank, which is the same stack with a layer of HfO₂, less this stack's.", "check_against_measurements": "This method missed its check: for six elements, differences between mean shifts were 0.32 V off, where 0.25 was allowed and predicting no change gives 0.44. That supports a large change's direction, and not its size. The other quantities are unchecked. No measured shift was compared for B. No measured shift was compared for In.", "limits": "There is no silicon channel, gate metal or fixed charge, and the layer was put at the interface by hand. The potentials have no explicit long-range electrostatics. PET-MAD's energies favour large dipoles more than r²SCAN's do, so it probably exaggerates differences between layers. The slab's free faces can set its gap. The melt's height is fixed by an assumed volume for each oxide, which the added thickness mostly repeats.", "note": "This is one small glass. Its step scatters from glass to glass by 0.6 to 1.2 V, depending on the layer, so only the mean of many is a prediction. A state's shares are as the DFT code divides it among the atoms, and another division would give other shares.", "zero_of_the_shifts": "The blank only adds HfO₂ to HfO₂, which should shift nothing, yet its vacuum step lies 0.26 ± 0.05 V from that of the stack with no layer, for an unknown cause. So the zero of these shifts is unsure by about that much, and those from the blank were mostly more negative than the measured ones. This layer's mean shift is negative from the blank and positive from the stack with no layer, so the calculation doesn't show which way it moves a threshold.", "threshold_shift_of_all_cells_V": {"mean": -0.153, "standard_error": 0.076, "cells": 126, "mean_from_the_stack_with_no_layer": 0.111}, "r2SCAN": {"vacuum_step_hafnia_less_silica_eV": -1.836, "slab_gap_eV": 3.638, "highest_filled_state_shares": {"O": 0.95, "Si": 0.03, "Hf": 0.0, "B": 0.0, "In": 0.01}, "lowest_empty_state_shares": {"O": 0.39, "Si": 0.0, "Hf": 0.61, "B": 0.0, "In": 0.0}, "threshold_shift_V": 0.014, "largest_force_left_eV_per_angstrom": 0.073, "dopants": {"B": {"effective_coordination_number": 2.95, "oxygen_bond_angstrom": 1.368, "share_of_its_oxygens_on_Si": 0.33, "share_of_its_oxygens_on_Hf": 0.61}, "In": {"effective_coordination_number": 3.34, "oxygen_bond_angstrom": 2.019, "share_of_its_oxygens_on_Si": 0.71, "share_of_its_oxygens_on_Hf": 0.0}}, "Si_O_Si_bridges": 39, "oxygens_on_one_Si": 18, "O_O_bonds": 0}, "structure_from_the_learned_potentials": {"cell_angstrom": [10.5, 10.5, 29.0], "elements": "O O Si O O O O O O Si Si Si Si O O Si O Si O O O Si Si O O Si O O Si O O O O Si O Si Si O O Si O O O O O O O O Si O O O Si O O O O Si Si Si Si O Si Si O O O O O Si O O Hf O O Hf O Hf Hf O O O Hf Hf O O Hf O Hf O Hf O O O Hf O Hf O O O O O Hf O O O O O O O O O O O O O O O O Hf O O Hf Hf O O O Hf O O Hf Hf O O O Hf O O Hf Hf O Hf Hf Hf O O B O O O O B In O In B O O B O O O B B", "tags": "11001001010010001110111011101010100111100110100101100101011000010011101021212121212121112222221211111221222211121111211111121122221122221221212211111111111111111111", "positions_angstrom": [[2.356, 3.039, 12.79], [4.154, 8.376, 10.026], [0.344, 5.976, 6.334], [9.718, 9.804, 5.522], [5.235, 2.253, 10.37], [4.152, 6.838, 8.021], [7.251, 0.693, 5.407], [0.056, 4.098, 11.994], [0.529, 8.757, 7.641], [5.518, 0.712, 10.898], [0.458, 9.596, 9.013], [3.5, 6.407, 6.594], [0.202, 0.959, 14.683], [6.832, 5.11, 6.884], [0.654, 3.058, 8.066], [5.507, 4.121, 6.752], [6.561, 10.436, 9.889], [8.865, 6.838, 12.716], [7.989, 6.152, 9.083], [6.113, 8.684, 8.026], [2.962, 2.07, 8.842], [4.196, 3.006, 9.369], [9.09, 7.192, 9.887], [4.323, 5.068, 6.137], [8.285, 7.408, 11.304], [2.567, 3.762, 14.263], [5.38, 6.774, 13.737], [5.189, 3.599, 8.26], [1.343, 2.007, 9.081], [5.562, 2.706, 5.88], [4.977, 4.801, 11.858], [8.28, 10.356, 7.61], [6.172, 0.946, 12.338], [6.818, 10.139, 8.293], [4.544, 0.043, 5.49], [2.273, 9.051, 13.993], [5.027, 5.23, 13.475], [3.987, 0.151, 10.998], [9.6, 8.796, 9.601], [5.759, 1.071, 6.044], [3.595, 9.379, 7.641], [10.431, 6.301, 9.917], [3.146, 2.746, 15.374], [9.48, 6.137, 7.264], [3.571, 5.003, 14.135], [8.721, 3.647, 7.614], [3.735, 7.748, 5.632], [1.699, 9.355, 10.07], [0.486, 8.895, 6.007], [1.07, 2.132, 10.676], [6.674, 6.279, 16.616], [1.92, 6.02, 6.812], [4.563, 8.34, 8.445], [6.074, 4.135, 14.027], [1.916, 9.595, 5.562], [3.453, 4.241, 10.108], [0.292, 7.362, 5.438], [3.107, 9.295, 10.89], [7.911, 0.1, 15.942], [8.717, 0.44, 6.138], [3.476, 9.358, 6.012], [0.119, 4.393, 5.855], [10.071, 3.192, 6.849], [0.891, 2.672, 12.181], [9.642, 1.796, 6.137], [0.574, 0.648, 8.637], [8.15, 7.364, 14.053], [2.677, 8.892, 12.423], [4.63, 2.472, 17.734], [8.234, 5.179, 7.751], [1.187, 10.218, 14.33], [5.866, 0.78, 7.64], [6.714, 5.889, 22.067], [10.425, 7.123, 12.814], [4.965, 7.002, 21.776], [8.326, 4.097, 19.278], [6.712, 4.516, 23.539], [4.546, 4.035, 19.346], [1.466, 3.225, 23.167], [8.378, 7.663, 18.769], [3.216, 4.516, 23.538], [10.495, 8.818, 18.778], [8.465, 8.475, 23.162], [2.554, 2.246, 17.174], [1.467, 9.73, 21.58], [1.634, 7.827, 16.922], [10.381, 4.21, 16.071], [9.22, 5.117, 17.728], [3.213, 5.889, 22.064], [3.214, 9.766, 23.539], [10.215, 0.642, 22.063], [10.214, 4.518, 23.539], [3.215, 2.075, 23.593], [6.715, 7.325, 23.592], [3.444, 9.006, 16.895], [1.466, 4.48, 21.583], [6.296, 1.518, 18.151], [8.556, 5.219, 12.652], [0.617, 1.988, 15.895], [4.919, 5.318, 17.919], [8.445, 3.05, 11.734], [8.463, 4.48, 21.584], [8.465, 3.225, 23.166], [7.082, 1.566, 15.915], [10.215, 2.077, 23.591], [3.214, 7.325, 23.589], [4.965, 1.754, 21.776], [10.215, 7.328, 23.59], [10.221, 0.448, 19.936], [1.33, 3.958, 17.464], [4.683, 7.431, 16.709], [8.463, 9.73, 21.579], [2.174, 0.263, 17.564], [0.171, 6.014, 19.754], [7.138, 5.832, 19.787], [3.32, 0.386, 20.049], [8.464, 7.005, 21.775], [7.892, 2.83, 17.613], [10.056, 3.313, 19.714], [10.225, 6.916, 18.078], [3.118, 5.38, 19.983], [6.704, 0.298, 19.822], [1.593, 10.017, 19.389], [6.714, 0.639, 22.066], [5.0, 10.23, 17.739], [2.791, 2.917, 19.22], [10.214, 9.768, 23.532], [1.466, 8.475, 23.163], [4.964, 9.727, 21.582], [1.466, 1.757, 21.776], [8.71, 9.745, 19.374], [1.315, 4.251, 19.547], [4.966, 4.478, 21.581], [6.715, 2.075, 23.592], [6.715, 9.766, 23.538], [4.965, 8.473, 23.165], [6.447, 3.097, 19.546], [8.464, 1.756, 21.775], [3.214, 0.64, 22.067], [6.545, 7.556, 15.091], [1.464, 7.005, 21.774], [4.838, 9.447, 19.574], [10.214, 5.89, 22.067], [4.966, 3.224, 23.165], [6.208, 7.999, 19.471], [1.682, 7.616, 14.548], [1.178, 7.263, 15.748], [8.128, 0.01, 17.593], [8.683, 3.346, 15.402], [1.113, 4.393, 14.584], [3.097, 8.599, 18.978], [7.91, 2.682, 16.242], [6.585, 2.913, 12.52], [3.028, 6.058, 11.566], [1.062, 6.09, 11.553], [9.132, 4.127, 12.108], [6.915, 9.463, 15.49], [0.094, 1.748, 13.244], [3.805, 5.054, 11.147], [0.129, 6.376, 16.04], [9.271, 0.274, 15.112], [3.519, 9.406, 14.97], [5.398, 6.299, 17.134], [7.207, 7.115, 19.304]]}, "structure_after_r2SCAN": {"cell_angstrom": [10.5, 10.5, 29.0], "elements": "O O Si O O O O O O Si Si Si Si O O Si O Si O O O Si Si O O Si O O Si O O O O Si O Si Si O O Si O O O O O O O O Si O O O Si O O O O Si Si Si Si O Si Si O O O O O Si O O Hf O O Hf O Hf Hf O O O Hf Hf O O Hf O Hf O Hf O O O Hf O Hf O O O O O Hf O O O O O O O O O O O O O O O O Hf O O Hf Hf O O O Hf O O Hf Hf O O O Hf O O Hf Hf O Hf Hf Hf O O B O O O O B In O In B O O B O O O B B", "tags": "11001001010010001110111011101010100111100110100101100101011000010011101021212121212121112222221211111221222211121111211111121122221122221221212211111111111111111111", "positions_angstrom": [[2.584, 3.03, 12.696], [4.194, 8.391, 10.02], [0.344, 5.976, 6.334], [9.718, 9.804, 5.522], [5.275, 2.254, 10.338], [4.152, 6.838, 8.021], [7.251, 0.693, 5.407], [0.277, 4.127, 11.936], [0.529, 8.757, 7.641], [5.564, 0.73, 10.89], [0.458, 9.596, 9.013], [3.5, 6.407, 6.594], [0.427, 0.982, 14.629], [6.832, 5.11, 6.884], [0.654, 3.058, 8.066], [5.507, 4.121, 6.752], [6.593, 10.437, 9.887], [9.045, 6.865, 12.689], [8.007, 6.142, 9.095], [6.113, 8.684, 8.026], [2.992, 2.054, 8.784], [4.208, 2.986, 9.356], [9.119, 7.185, 9.876], [4.323, 5.068, 6.137], [8.353, 7.387, 11.314], [2.822, 3.766, 14.154], [5.588, 6.824, 13.589], [5.189, 3.599, 8.26], [1.376, 1.995, 9.044], [5.562, 2.706, 5.88], [5.135, 4.847, 11.713], [8.28, 10.356, 7.61], [6.26, 0.99, 12.308], [6.818, 10.139, 8.293], [4.544, 0.043, 5.49], [2.464, 9.059, 13.931], [5.244, 5.279, 13.323], [4.03, 0.178, 10.986], [9.609, 8.798, 9.604], [5.759, 1.071, 6.044], [3.595, 9.379, 7.641], [10.471, 6.308, 9.881], [3.398, 2.738, 15.255], [9.48, 6.137, 7.264], [3.815, 5.013, 14.028], [8.721, 3.647, 7.614], [3.735, 7.748, 5.632], [1.729, 9.365, 10.044], [0.486, 8.895, 6.007], [1.18, 2.096, 10.646], [6.948, 6.346, 16.497], [1.92, 6.02, 6.812], [4.563, 8.34, 8.445], [6.313, 4.205, 13.869], [1.916, 9.595, 5.562], [3.467, 4.215, 10.111], [0.292, 7.362, 5.438], [3.148, 9.329, 10.841], [8.139, 0.116, 15.84], [8.717, 0.44, 6.138], [3.476, 9.358, 6.012], [0.119, 4.393, 5.855], [10.071, 3.192, 6.849], [1.094, 2.697, 12.127], [9.642, 1.796, 6.137], [0.574, 0.648, 8.637], [8.363, 7.392, 14.04], [2.762, 8.885, 12.357], [4.933, 2.5, 17.622], [8.234, 5.179, 7.751], [1.416, 10.236, 14.325], [5.866, 0.78, 7.64], [7.048, 5.902, 21.948], [10.595, 7.229, 12.713], [5.3, 7.016, 21.657], [8.658, 4.098, 19.184], [7.047, 4.529, 23.42], [4.87, 4.064, 19.229], [1.801, 3.239, 23.048], [8.677, 7.68, 18.651], [3.55, 4.53, 23.419], [10.804, 8.812, 18.734], [8.8, 8.489, 23.044], [2.87, 2.271, 17.077], [1.802, 9.744, 21.462], [1.901, 7.868, 16.834], [10.656, 4.201, 15.994], [9.522, 5.122, 17.644], [3.548, 5.902, 21.946], [3.549, 9.779, 23.42], [10.549, 0.656, 21.944], [10.549, 4.532, 23.421], [3.55, 2.089, 23.475], [7.05, 7.338, 23.473], [3.727, 9.044, 16.779], [1.801, 4.493, 21.465], [6.593, 1.538, 18.048], [8.811, 5.236, 12.659], [0.844, 1.997, 15.849], [5.21, 5.327, 17.781], [8.651, 3.103, 11.632], [8.798, 4.494, 21.466], [8.8, 3.238, 23.048], [7.34, 1.596, 15.847], [10.55, 2.09, 23.472], [3.548, 7.338, 23.471], [5.3, 1.767, 21.658], [10.55, 7.341, 23.472], [10.537, 0.47, 19.812], [1.65, 3.966, 17.357], [4.924, 7.44, 16.586], [8.798, 9.743, 21.46], [2.474, 0.286, 17.458], [0.467, 6.026, 19.662], [7.455, 5.839, 19.668], [3.644, 0.394, 19.933], [8.799, 7.018, 21.657], [8.233, 2.818, 17.534], [10.394, 3.32, 19.608], [10.522, 6.936, 17.994], [3.447, 5.404, 19.866], [7.024, 0.305, 19.715], [1.91, 10.03, 19.284], [7.049, 0.653, 21.948], [5.293, 10.247, 17.627], [3.112, 2.933, 19.131], [10.549, 9.782, 23.414], [1.8, 8.489, 23.044], [5.299, 9.74, 21.463], [1.801, 1.77, 21.658], [9.025, 9.765, 19.263], [1.643, 4.27, 19.426], [5.3, 4.491, 21.463], [7.05, 2.088, 23.474], [7.05, 9.78, 23.419], [5.3, 8.486, 23.047], [6.757, 3.102, 19.444], [8.799, 1.769, 21.657], [3.549, 0.653, 21.949], [6.71, 7.614, 14.973], [1.799, 7.018, 21.656], [5.152, 9.451, 19.455], [10.548, 5.904, 21.949], [5.3, 3.238, 23.046], [6.488, 7.981, 19.32], [1.906, 7.609, 14.464], [1.446, 7.266, 15.678], [8.41, -0.005, 17.476], [8.94, 3.366, 15.3], [1.37, 4.383, 14.496], [3.404, 8.616, 18.864], [8.204, 2.692, 16.159], [6.783, 2.939, 12.388], [3.169, 6.097, 11.508], [1.205, 6.158, 11.451], [9.351, 4.156, 12.058], [7.107, 9.517, 15.38], [0.316, 1.776, 13.204], [3.914, 5.073, 11.077], [0.429, 6.359, 15.977], [9.489, 0.29, 15.002], [3.763, 9.392, 14.845], [5.674, 6.325, 17.01], [7.507, 7.117, 19.166]]}, "run_times": ["melt and quench of 2 cells with the learned potential PET-MAD, 64 runs (164 atoms): 2,029 to 5,369 s each on 4 vCPUs (AMD EPYC, Intel Xeon).", "r²SCAN relaxation, 127 runs (164 atoms): 110 to 740 s each on 16 vCPUs (AMD EPYC, Intel Xeon).", "HSE06 single point, 4 runs (164 atoms): 589 to 679 s each on 16 vCPUs (AMD EPYC)."]}